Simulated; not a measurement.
{"property": "binding of a point defect to a dislocation", "host": "GaAs", "host_structure": "zinc-blende", "dislocation": "Frank partial of vacancy type", "burgers_vector": "1/3⟨111⟩, 3.27 Å long", "line": "⟨110⟩", "fault_plane": "{111}", "core": "As core", "form": "a bonding that the learned potential proposed, split or spread over 10 Å", "defect": "Sb in place of As", "series": ["Substitutes for As, and its vacancy, at the Frank partial of vacancy type (As core) in GaAs, by defect", "Sb in place of As at the dislocations of GaAs, by dislocation"], "definition": "The defect's energy in the perfect crystal less that at its best place found at the core, each over the same cell without it, so that a positive value means attraction. The defect is defined by the atoms added and removed, and may take any shape. The main value has the Fermi level 58% of the way up each method's own gap, which is about as near to the middle as the clean cores stay neutral in both r²SCAN and HSE06, and on each side the charge that HSE06 makes stable there, among those found. The cores' own bands keep their filling.", "cell": "A periodic cell of 616 atoms, 16.0 Å long along the line, has two straight dislocations of opposite sign, joined by a ribbon of intrinsic stacking fault. Each lies 18 Å from the nearest other, and the cell was strained to cancel its mean stress, except along the line. The two cores are chemically unlike, and can carry opposite charges, which shifts each one's electrostatic potential. One dislocation takes the defect.", "method": "Plane-wave PAW DFT in our DFT code, at 0 K, with no vibrations or spin–orbit coupling. Every run has a cutoff of 330 eV (the middle of its fade, and below the program's default for many elements), with our DFT code's larger frozen core for As, and Gaussian smearing of 0.01 eV. r²SCAN relaxed the structures, at its own lattice. The values in HSE06 and a dielectric-dependent r²SCAN hybrid (8.6% exact exchange, which is 1/ε∞ in r²SCAN) are single points on those. Each supercell's energy follows our DFT code's search for lower electronic states, magnetic ones included. The reference is a perfect supercell of 576 atoms with the same length along the line. Forces are under 0.02 eV/Å, at the k-point (¼, ¼, ¼). Charged cells have Kumagai and Oba's correction, with r²SCAN's static permittivity (a mean of 13.7), and the two cells are aligned by the potential at the atoms farthest from the cores. A charge counts only where our own test finds its carriers bound to the defect, and not spread through the cell or along a core. A carrier that only a hybrid's own relaxation would trap is missed.", "search": "At the core the learned potential PET-MAD made 69 relaxations, from unlike sites and from random leaps. At each charge of the main search another learned potential relaxed 49 starts. DFT relaxed 45 structures: the lowest of those and some sites picked for their strain or bonding, and at other charges its own lowest and some with a bond opened, and some in or beside the form in which the clean core traps a pair of carriers. The perfect crystal was searched likewise, with 3 in DFT.", "known_errors": "This kind of calculation missed its small check against measurements. In Si, r²SCAN binds neutral O 44% and neutral B 90% more strongly than measured, and neutral Au 53% more weakly, though measurements average over sites. A weaker check of sites, mostly against images of nitride alloys, passed with 9 of 10: in eight cases in GaN, AlN and diamond (four from one experiment) r²SCAN puts the solute on the observed side of the core, as its size alone would, and in GaN it picks the dislocation that gathers more Al, but not the one that gathers more Mg. Binding energies in other hosts, and the charge levels, are unchecked. In 15 repeats, a cell with 1.8 times the atoms changed r²SCAN's binding by 0.025 eV (3%) on average, and by up to 0.08 eV (20%) for a charged dopant in GaAs. In 5, a longer line changed it by 0.016 eV (1%) on average. In 29 random cases, two searches from different seeds, one twice as wide and neither with exchanges of atoms, gave main values within 0.05 eV in 25. For a vacancy and an interstitial in SiC they differed by 0.6 and 0.7 eV (19 and 66%). In 6 cases the energy at some charge differed by over 0.1 eV, so the other charges and the levels are less sure. On 67 bindings in 14 semiconductors, r²SCAN in VASP differed by 0.024 eV (2%) on average, and at most by 0.18 eV (43%), for Cu in InP. That leaves out five in which VASP ended in another spin state, and those in which it gave no value. In 58 tests of r²SCAN, PBEsol and RPBE on small cells, these settings gave forces within 0.5% of those at 600 eV with the default cores.", "doubts": ["Some of these results are doubtful; see the notes after them."], "charge": {"at_the_core": 0, "in_the_perfect_crystal": 0}, "binding_energy_eV": {"r²SCAN": 0.48, "HSE06": 0.48, "dielectric-dependent r²SCAN hybrid": 0.49}, "agreement": "All find attraction. They span 0.01 eV, or 2% of their mean size.", "by_charge": {"+2": {"r²SCAN at the core": "4 Ga at 2.60–2.75 Å, 0.0 μB, but not stable while the clean core is neutral, so the core itself may hold these carriers", "r²SCAN in the perfect crystal": "leaves holes in a band"}, "+1": {"r²SCAN at the core": "4 Ga at 2.60–2.75 Å, 1.0 μB, but not stable while the clean core is neutral, so the core itself may hold these carriers", "r²SCAN in the perfect crystal": "not calculated"}, "0": {"r²SCAN at the core": "4 Ga at 2.60–2.75 Å, 0.0 μB", "r²SCAN in the perfect crystal": "4 Ga at 2.59 Å, 0.0 μB", "binding_eV": {"r²SCAN": 0.48, "HSE06": 0.48}}, "−1": {"r²SCAN at the core": "4 Ga at 2.60–2.77 Å, 1.0 μB, but not stable while the clean core is neutral, so the core itself may hold these carriers", "r²SCAN in the perfect crystal": "not calculated"}, "−2": {"r²SCAN at the core": "4 Ga at 2.60–2.79 Å, 0.0 μB, but not stable while the clean core is neutral, so the core itself may hold these carriers", "r²SCAN in the perfect crystal": "leaves electrons in a band"}}, "charge_levels": {"about": "Transitions between the charges that count, in eV above the perfect crystal's valence edge, so with no shallow, hydrogen-like ones. HSE06 has only the charges that r²SCAN makes stable, or nearly so, in or near its gap, at the core or in the crystal. The core's are given only within the window in which the clean core stays neutral, as judged by the clean array's bands and by opening or forming a bond to trap two carriers, with like trials of one. Here it's narrowed by a deeper trap, which separate runs found by relaxing a guest's charged form without the guest.", "r²SCAN": {"crystal's_gap": 0.96, "in_the_perfect_crystal": "none found", "window": [0.5, 0.77], "at_the_core": "none found", "binding_eV_with_the_Fermi_level_at_the_window's_ends": [0.48, 0.48]}, "HSE06": {"crystal's_gap": 1.36, "in_the_perfect_crystal": "none found", "window": [0.74, 1.06], "at_the_core": "none found", "binding_eV_with_the_Fermi_level_at_the_window's_ends": [0.48, 0.48]}}, "by_place": {"about": "r²SCAN's binding at each unlike place that it relaxed, with the charge 0 there and in the perfect crystal. It leaves out 1 where the defect didn't hold that charge or the other dislocation changed, which may be lower.", "columns": ["x from the core's middle (Å)", "y", "the clean site's volume (% over the crystal's)", "nearest atoms", "binding (eV)"], "rows": [[-2.8, 0.0, 13.5, "4 Ga at 2.60–2.75 Å", 0.48], [-1.1, -3.9, 13.4, "3 Ga + 1 As at 2.64–2.68 Å", 0.47], [1.0, -1.0, 12.4, "3 Ga + 2 As at 2.63–3.20 Å", 0.39], [0.1, 1.9, -2.3, "3 Ga + 1 As at 2.58–2.68 Å", 0.33], [0.6, 0.6, 13.4, "3 Ga + 1 As at 2.58–3.01 Å", 0.19], [-9.4, -9.8, 0.1, "4 Ga at 2.59 Å", 0.01, "between the dislocations"], [0.1, 1.9, -2.3, "3 Ga + 1 As at 2.59–2.71 Å", -0.14], [0.1, 1.8, -2.3, "3 Ga + 1 As at 2.62–2.73 Å", -0.24], [3.7, 1.8, -6.0, "4 Ga at 2.54–2.56 Å", -0.3]]}, "structures_in_r²SCAN": {"about": "Of the main states. Atoms are given in Å from the guest, with z along the line, and at the core y normal to {111}. The crystal's nearest neighbours are 2.45 Å apart. A Löwdin charge depends on its basis, and suits only a comparison of the two places.", "clean_core": {"period_ang": 8.02, "in_8.02_ang_of_line": {"rings_of_3_4_5_or_7_atoms": {"5": 7, "7": 7}, "atoms_without_their_four_usual_neighbours": {"As bonded to 1 As and 2 Ga": 1, "As bonded to 1 As and 3 Ga": 5, "As bonded to 3 Ga": 1}}, "shortest_and_longest_bonds_ang": {"Ga–As": [2.4, 2.64], "As–As": [2.52, 2.53]}, "least_and_greatest_bond_angle_deg": [88, 135]}, "at_the_core": {"ang_from_the_core's_middle": 2.8, "side": "away from the extra half-plane (stretched)", "clean_site's_Voronoi_volume_percent_over_the_crystal's": 13.5, "clean_site's_neighbours": {"Ga": 4}, "electron's_potential_energy_at_the_clean_site_over_the_far_atoms'_eV": -0.13, "nearest_atoms": "4 Ga at 2.60–2.75 Å", "ang_off_its_site": 0.06, "host_atoms_that_moved_over_0.3_bonds": 0, "Lowdin_charge_e": 0.2, "moment_added_to_the_cell_muB": 0.0, "atoms": ["Sb 0.00 0.00 0.00", "Ga -1.32 0.85 2.08", "Ga -1.32 0.84 -2.12", "Ga -0.31 -2.73 -0.08", "Ga 2.20 1.65 0.11", "As 3.51 0.66 -1.67", "As -0.09 -0.18 -4.03", "As -0.10 -0.18 4.05", "As -1.29 3.41 1.92", "As 3.96 -1.05 0.83", "As -3.70 0.03 2.00", "As -1.31 3.37 -2.17", "As -3.71 0.03 -2.07", "As -1.48 -3.48 2.01", "As -1.73 -3.47 -1.98", "As 2.96 1.98 2.52"]}, "in_the_perfect_crystal": {"nearest_atoms": "4 Ga at 2.59 Å", "ang_off_its_site": 0.0, "host_atoms_that_moved_over_0.3_bonds": 0, "Lowdin_charge_e": 0.22, "moment_added_to_the_cell_muB": 0.0, "relaxation_volume_from_the_cell's_pressure_ang3": 11.3, "atoms": ["Sb 0.00 0.00 0.00", "Ga -1.22 0.86 -2.11", "Ga -1.22 0.86 2.11", "Ga 0.00 -2.59 0.00", "Ga 2.44 0.86 0.00", "As 0.00 0.00 -4.04", "As 0.00 0.00 4.04", "As 3.51 0.00 -2.02", "As 1.17 -3.31 -2.02", "As 3.51 0.00 2.02", "As 1.17 -3.31 2.02", "As 2.34 3.31 0.00", "As -2.34 -3.31 0.00", "As -3.51 0.00 -2.02", "As -1.17 3.31 -2.02", "As -1.17 3.31 2.03", "As -3.51 0.00 2.03"]}}, "notes_on_the_results": {"doubts": ["With the guest replaced by As again, the dislocation relaxed up to 0.13 eV below the clean cell in r²SCAN. In every method such a fall is taken off the binding of each state whose core has changed in that way, which the main one's hasn't. A state that is only about halfway there is unsure by the whole fall, and a level includes any difference between its two charges' falls."]}, "run_times": ["r²SCAN relaxation of the host alone in the dipole's cell, with a search for lower electronic states, in our DFT code (616 atoms): 56 s on one H200.", "a search of a defect's sites and shapes, with the learned potential PET-MAD, 2 runs (576 to 616 atoms): 132 to 206 s each on 16 vCPUs (AMD EPYC).", "r²SCAN relaxation of the defect in the dipole's cell, with a search for lower electronic states, in our DFT code, 45 runs (616 atoms): 55 to 147 s each on one H100.", "relaxations with a learned potential, and not DFT, 8 runs (576 to 616 atoms): 4 to 10 s each on one shared H100.", "r²SCAN relaxation of the host after the guest has left, in the dipole's cell, with a search for lower electronic states, in our DFT code, 6 runs (616 atoms): 56 to 74 s each on one H100.", "HSE06 single point of the defect in the dipole's cell, with a search for lower electronic states, in our DFT code, 5 runs (616 atoms): 120 to 132 s each on one H100.", "HSE06 single point of the host alone in the dipole's cell, with a search for lower electronic states, in our DFT code (616 atoms): 108 s on one H200.", "HSE06 single point of the host after the guest has left, in the dipole's cell, with a search for lower electronic states, in our DFT code (616 atoms): 120 s on one H100.", "r²SCAN relaxation of carriers that the clean core traps, in the dipole's cell, with a search for lower electronic states, in our DFT code, 2 runs (616 atoms): 76 to 83 s each on one H200.", "HSE06 single point of carriers that the clean core traps, in the dipole's cell, with a search for lower electronic states, in our DFT code (616 atoms): 102 s on one H200.", "r²SCAN relaxation of carriers that the clean core traps, in the dipole's cell, with a search for lower electronic states, in our DFT code, 6 runs (616 atoms): 65 to 167 s each on one H100.", "HSE06 single point of carriers that the clean core traps, in the dipole's cell, with a search for lower electronic states, in our DFT code, 2 runs (616 atoms): 119 to 142 s each on one H100.", "dielectric-dependent r²SCAN hybrid single point of the defect in the dipole's cell, with a search for lower electronic states, in our DFT code (616 atoms): 156 s on one H100.", "dielectric-dependent r²SCAN hybrid single point of the host alone in the dipole's cell, with a search for lower electronic states, in our DFT code (616 atoms): 134 s on one H200.", "r²SCAN relaxation of the host alone in the perfect supercell, with a search for lower electronic states, in our DFT code (576 atoms): 41 s on one H100.", "r²SCAN relaxation of the defect in the perfect supercell, with a search for lower electronic states, in our DFT code, 3 runs (576 atoms): 44 to 60 s each on one H100.", "HSE06 single point of the defect in the perfect supercell, with a search for lower electronic states, in our DFT code (576 atoms): 100 s on one H100.", "HSE06 single point of the host alone in the perfect supercell, with a search for lower electronic states, in our DFT code (576 atoms): 87 s on one H200.", "dielectric-dependent r²SCAN hybrid single point of the defect in the perfect supercell, with a search for lower electronic states, in our DFT code (576 atoms): 124 s on one H100.", "dielectric-dependent r²SCAN hybrid single point of the host alone in the perfect supercell, with a search for lower electronic states, in our DFT code (576 atoms): 114 s on one H200."]}